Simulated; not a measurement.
{"formula": "Ti3CoIr2GaAl2", "space_group": "Amm2", "property": "orbital make-up of the electronic states", "method": {"name": "r²SCAN, with Löwdin's projections of the states", "program": "our DFT code", "known_error": "In our tests on 61 crystals, our DFT code and VASP agreed within 0.05 eV on a centre and 1 point on a share nine times in ten, but another choice of orbitals often changes a share by 10 to 60% of itself, and typically moves a centre by 0.1 eV, or by 0.3 for an early metal's d and 0.7 for a metal's p."}, "notes": ["Our DFT code projects the states on free atoms' orbitals, made orthogonal by Löwdin's method, and our own script averages over energy, so counts and shares are approximate.", "A shell's centre is the mean energy of the middle 80% of its filled states, over all its element's atoms, and its marks are the means around their 10% and 90% points. Its count includes its share of the bonds, so a formally empty shell has one too.", "Energies are from the Fermi level, and states are counted down to −12 eV, or −17 for Ti 3d, Ga 4s, Ga 4p and Al 3p. A shell may have gaps between its marks, so its centre is a mean and needn't be a level. Weight in a distant band can pull a mark far out, and the centre too.", "Densities of states are of both spins, and are converged to about 5%, except beside narrow peaks and in dips. Those at the Fermi level are averaged over about 0.1 eV, so beside a steep edge they take in its tail.", "The rest of the states lies in shells that aren't named, such as most elements' outer s, or in no orbital, as between the atoms. Most metals' empty p shells aren't projected on, so their neighbours' counts and shares take in part of that weight.", "These states are calculated without spin–orbit coupling, which would split Ir 5d.", "The remaining notes are on the crystal's structure and ground state.", "r²SCAN puts the magnetic metals Cr, Fe and Co too low in energy beside many of their compounds, so one that has been made can seem unstable, most of all where that element is among its competing phases.", "r²SCAN can give a metal moments that are too large, or that the real one lacks, and can choose the wrong order."], "caution": "The crystal's structure or ground state is in some doubt; see the notes after the results.", "values": {"filled_shells": {"Ti 3d": {"electrons_per_atom": 2.8, "centre_eV": -2.16, "lower_mark_eV": -5.0, "upper_mark_eV": -0.3}, "Co 3d": {"electrons_per_atom": 8.0, "centre_eV": -1.79, "lower_mark_eV": -3.3, "upper_mark_eV": -0.7}, "Ir 5d": {"electrons_per_atom": 8.0, "centre_eV": -3.32, "lower_mark_eV": -4.9, "upper_mark_eV": -1.7}, "Ga 4s": {"electrons_per_atom": 1.2, "centre_eV": -7.05, "lower_mark_eV": -9.4, "upper_mark_eV": -2.7}, "Ga 4p": {"electrons_per_atom": 2.5, "centre_eV": -3.28, "lower_mark_eV": -6.9, "upper_mark_eV": -0.6}, "Al 3p": {"electrons_per_atom": 2.4, "centre_eV": -3.25, "lower_mark_eV": -6.6, "upper_mark_eV": -0.5}}, "states_at_the_fermi_level_per_eV_per_atom": 0.35, "mean_states_per_eV_per_atom_in_ranges_from_the_fermi_level": {"−1.5 to 0 eV": 0.8, "−0.3 to 0 eV": 0.62, "0 to 0.3 eV": 0.23, "0 to 1.5 eV": 0.62}, "shares_at_the_fermi_level_percent": {"Ti 3d": 42, "Al 3p": 17, "Co 3d": 15, "Ir 5d": 10, "Ga 4p": 8, "the rest": 7}, "states_at_the_fermi_level_per_eV_per_atom_of_its_element": {"Ti 3d": 0.44, "Co 3d": 0.46, "Ir 5d": 0.16, "Ga 4s": 0.009, "Ga 4p": 0.25, "Al 3p": 0.27}}, "structure": {"cell": {"a": 2.986, "b": 12.299, "c": 7.141}, "sites": [["Ti", "2a", 0, 0, 0], ["Ti", "4d", 0, 0.1895, 0.4206], ["Co", "2a", 0, 0, 0.6109], ["Ir", "4e", 0.5, 0.169, 0.1094], ["Ga", "2b", 0.5, 0, 0.3407], ["Al", "4e", 0.5, 0.1336, 0.7482]], "relaxed_in": "r²SCAN", "starting_structure": "a calculated one from the Open Quantum Materials Database"}, "ground_state": {"method": "r²SCAN", "program": "our DFT code", "energy_above_hull_meV_per_atom": 58, "magnetic_order": "antiferromagnetic", "kind_of_order_is_decided_in_this_method": false}, "notes_on_the_results": {"notes": ["Within 1.5 eV of the Fermi level the density of states, per eV and atom and averaged over about 0.1 eV, is highest (1.44) at the upper end of that range. Within 1.5 eV of the Fermi level it is lowest (0.20) at +0.20 eV.", "The remaining notes are on the crystal's structure and ground state.", "The magnetic order is undecided, since the lowest states are too close to rank with confidence."]}, "run_times": {"this_property": ["Our DFT code, r²SCAN single point with density of states (18 atoms, 180 k-points, 1,320-point k-mesh for the density of states, spin-polarised): 3.7 min on 16 vCPUs (AMD EPYC)."]}}